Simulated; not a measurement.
{"title": "Further dissociation, on bare Co(0001): first WF₆ dissociates at its bond to F; and in this step the fragment gives F to the face", "sort": "further dissociation", "process": "Steps of this sort occur in chemical vapour and atomic layer deposition. These molecules and this surface are one of many combinations that were calculated for comparison, and need not be a working process.", "equation": "WF₅* → WF₄* + F*", "notation": "A star marks what is bound to the surface.", "surface": "bare Co(0001), carrying the product of WF₆ → WF₅* + F*. Its W atom is bonded to five Co of the face's own", "molecules": ["WF₆, tungsten hexafluoride"], "series": [{"series": "on several surfaces: first WF₆ dissociates at its bond to F; and in this step the fragment gives F to the face", "what_changes": "the surface", "here": "bare Co(0001)"}, {"series": "on bare Co(0001): first WL₆ dissociates at its bond to L; and in this step the fragment gives L to the face", "what_changes": "the ligand L", "here": "F"}, {"series": "on bare Co(0001): WF₆ loses one F after another, the first as it arrives from the gas", "what_changes": "the number of ligands already lost", "here": 1}], "method": {"slab": "The slab was cut from the bulk crystal, with 4 atomic layers. The lowest 2 are held at the bulk's places. The cell has r²SCAN+rVV10's own lattice constants. For this record DFT relaxed all but the 32 held atoms of the slab's 71 (Co₆₄WF₆), in a periodic cell of 9.85 by 9.85 Å at 120° (0.84 nm²) that is 22.5 Å high.", "dft": "Plane-wave PAW DFT in our DFT code, with a cutoff of 570 eV (around which the plane waves fade out), a 3×3 mesh of k-points shifted from Γ by 0.5 and 0.5 of a step, Gaussian smearing of 0.2 eV and a dipole correction. Structures were converged on r²SCAN+rVV10's own forces, to 0.03 eV/Å unless a doubt says otherwise, by our optimiser, in which a learned potential only chooses the next point. Each energy is then a single point with a search for lower electronic states, magnetic ones included. That search keeps the metal's magnetic order.", "search": "Paths were searched with the potential PET-MAD (PET-MAD-S 1.6, learned from r²SCAN without spin), with D3(BJ) added. From 12 choices of reacting atoms it relaxed 214 poses with the bonds half made, tried to climb from 30 of them to saddles, and drove the bonds from 20 other starts, and found 50 paths, repeats included. The choices were of these sorts: towards a Co atom bonded to nine Co, one F and one W; towards a Co atom bonded to nine Co and one W; towards a Co atom bonded to nine Co; towards a Co atom bonded to nine Co and one F. A second learned potential made 154 further searches for saddles. 10 of the lowest paths were then tried in DFT. The record gives one that runs downhill from the gas if there is one, and otherwise the lowest, preferring those without side reactions. Each saddle has a negative curvature in DFT, and was followed down on both sides. A lower path, or another reaction altogether, may exist.", "zero_point_terms": "They are harmonic, from the vibrations of 8 atoms at and around the reacting bonds, with all the others held. Each is for r²SCAN+rVV10's own states, and needn't suit a method whose value is between others.", "warnings": "The optimiser's points go through the program's interface for dynamics, which can warn of a trajectory's energy whenever the search jumps to an unrelated structure. A real change of electronic state at a given structure shows against its single point, and is then listed as a doubt."}, "known_errors": ["This sort of step hasn't been checked against measurements. Where 17 of our saddles' energies from the gas were set against experiments, mostly for small molecules on silicon and metals, r²SCAN+rVV10 was off by 0.38 eV on average (70% of their mean size), and too low in 16. On the same structures the error was 0.30 eV (55%) in rev-vdW-DF2, 0.28 eV (51%) in RPBE.", "In 97 random steps of this kind, searched with one potential, a second search with twice the tries found a path more than 0.1 eV lower, or one with no barrier, in 16, where barriers averaged 0.9 eV. Three slower ones hadn't ended, and neither search can find a mechanism that wasn't among its routes.", "On our structures, mostly of non-metals, VASP's single points repeated 133 of r²SCAN+rVV10's barriers to 0.008 eV on average (1% of their mean size), and 159 reaction energies to 0.012 eV (1%). A finer k-mesh moved such values by under 0.01 eV on average (under 1%), and by 0.17 eV at most.", "Energies are electronic ones, extrapolated to no smearing, with no zero-point, thermal or entropy terms and no spin–orbit coupling. They hold for this slab and coverage, and the slab's size wasn't varied for this case."], "reacting_bonds": {"site_and_mechanism": "towards a Co atom bonded to nine Co and one W (as the search began, since a pair that it drew together doesn't meet on the path)", "bonds_to_break": ["W65–F68"], "pairs_that_the_search_drew_together": ["F68–Co56"]}, "outcome": "One saddle was found on the path.", "values": [{"quantity": "barrier", "definition": "The energy of the saddle less that of the surface before the step. The path itself starts 0.04 eV above the latter, and no barrier between those two was calculated.", "eV": {"r²SCAN+rVV10": 0.08, "rev-vdW-DF2": 0.11, "RPBE": -0.02}, "agreement": "The slab's 2 methods with dispersion span 0.03 eV.", "zero_point_term_to_add_eV": {"r²SCAN+rVV10": -0.02}}, {"quantity": "reverse barrier", "definition": "The energy of the saddle less that of the path's end.", "eV": {"r²SCAN+rVV10": 0.35, "rev-vdW-DF2": 0.36, "RPBE": 0.41}, "agreement": "The slab's 2 methods with dispersion span 0.01 eV, or 3% of r²SCAN+rVV10's value.", "zero_point_term_to_add_eV": {"r²SCAN+rVV10": 0.0}}, {"quantity": "reaction energy", "definition": "The energy of the path's end less that of the surface before the step. It's negative where the step releases energy. The product is the minimum in which this path ends, and may not be the lowest.", "eV": {"r²SCAN+rVV10": -0.28, "rev-vdW-DF2": -0.24, "RPBE": -0.44}, "zero_point_term_to_add_eV": {"r²SCAN+rVV10": -0.02}}, {"quantity": "reaction energy to the lowest product found", "definition": "The same equation's energy, to the lowest product of a separate search over sites and conformers, which a learned potential proposed and DFT relaxed. No path to that product was calculated. This case's series take this value. Its route or site, before it relaxed: towards a Co atom bonded to nine Co, one F and one W. In it W65 is bonded to F68, F69, F71, F67, Co56, Co57 and Co53; F70 is bonded to Co60, Co61 and Co64.", "eV": {"r²SCAN+rVV10": -0.64, "rev-vdW-DF2": -0.34, "RPBE": -0.49}}], "rate_constants": {"about": "log₁₀ of rates in s⁻¹ over one saddle at one site, by harmonic transition-state theory. Each takes its method's energies, and r²SCAN+rVV10's quantum vibrations of the atoms that the zero-point terms cover, with those under 50 cm⁻¹ raised to that. The spread is that of the methods with dispersion. It isn't the whole error, since tunnelling, other paths, anharmonic motion and the other atoms' entropy are left out. None is given where a barrier is too low for the theory, or from a molecule that the method binds by under 3kT. They haven't been checked against measurements, and aren't rates of growth or etching.", "tables": [{"of": "From the surface before the step over the saddle.", "rates": [{"celsius": 100, "log10_per_second": {"r²SCAN+rVV10": null, "rev-vdW-DF2": 11.5, "RPBE": null}}, {"celsius": 200, "log10_per_second": {"r²SCAN+rVV10": null, "rev-vdW-DF2": 11.8, "RPBE": null}}, {"celsius": 300, "log10_per_second": {"r²SCAN+rVV10": null, "rev-vdW-DF2": 12.0, "RPBE": null}}, {"celsius": 400, "log10_per_second": {"r²SCAN+rVV10": null, "rev-vdW-DF2": 12.2, "RPBE": null}}]}, {"of": "Backwards from the path's end over the saddle.", "rates": [{"celsius": 100, "log10_per_second": {"r²SCAN+rVV10": 7.5, "rev-vdW-DF2": 7.5, "RPBE": 6.7}, "spread_in_decades": 0.0}, {"celsius": 200, "log10_per_second": {"r²SCAN+rVV10": 8.5, "rev-vdW-DF2": 8.5, "RPBE": 7.9}, "spread_in_decades": 0.0}, {"celsius": 300, "log10_per_second": {"r²SCAN+rVV10": 9.2, "rev-vdW-DF2": 9.1, "RPBE": 8.6}, "spread_in_decades": 0.1}, {"celsius": 400, "log10_per_second": {"r²SCAN+rVV10": 9.6, "rev-vdW-DF2": 9.6, "RPBE": 9.2}, "spread_in_decades": 0.0}]}]}, "states": {"about": "All of these are r²SCAN+rVV10's, unless a key names another method. An atom's number is its place in the cell, and a bonded neighbour is any atom within about 1.3 times the sum of the covalent radii, which at a saddle can be a mere contact. Energies count from the surface before the step, with any arriving gas far away. An imaginary wavenumber is from DFT's curvature along a direction that the optimiser's model gave, so its size is a lower limit. Atoms' moments are Hirshfeld's. A d band's centre is taken from 10 eV below the Fermi level to 5 eV above. The dipole is the whole cell's, and is positive where its positive end is on top.", "in_order": [{"state": "the surface before the step", "is": "a minimum", "energy_eV": 0.0, "lengths_Å": {"W65–F68": 2.01, "F68–Co56": 2.89}, "bonded_neighbours_Å": {"Co56": "W65 2.24, 9 Co at 2.35 to 2.55", "W65": "F69 1.85, F67 1.94, F70 1.95, F68 2.01, F71 2.01, Co56 2.24, Co57 2.90, Co60 2.91", "F68": "W65 2.01, Co55 2.10"}, "bader_charges_e": {"Co56": -0.32, "W65": 2.41, "F68": -0.69}, "moments_muB": {"cell": 114.92, "Co56": 1.13, "W65": -0.35, "F68": 0.0}, "work_function_eV": 5.59, "d_band_centres_from_the_fermi_level_eV": {"Co56": -1.89, "W65": -0.59}, "cell's_moment_by_method_muB": {"r²SCAN+rVV10": 114.9, "rev-vdW-DF2": 105.7, "RPBE": 106.7}, "dipole_e_Å": -0.2}, {"state": "the path's start", "is": "a minimum", "energy_eV": 0.04, "lengths_Å": {"W65–F68": 2.21, "F68–Co56": 2.66}, "other_bonds_since_the_reactants": "Co51–F68 formed, and Co60–F70 parted"}, {"state": "the saddle", "is": "a saddle", "energy_eV": 0.08, "lengths_Å": {"W65–F68": 2.53, "F68–Co56": 2.72}, "imaginary_wavenumber_per_cm": 121, "bonded_neighbours_Å": {"Co56": "W65 2.23, 9 Co at 2.37 to 2.52", "W65": "F69 1.84, F70 1.85, F67 1.93, F71 1.93, F68 2.53, Co56 2.23, Co57 2.96, Co53 2.99", "F68": "Co55 2.02, Co51 2.05, W65 2.53"}, "bader_charges_e": {"Co56": -0.34, "W65": 2.4, "F68": -0.72}, "moments_muB": {"cell": 115.0, "Co56": 1.06, "W65": -0.29, "F68": 0.06}, "work_function_eV": 5.52, "dipole_e_Å": -0.17, "other_bonds_since_the_reactants": "Co51–F68 formed, and Co60–F70 parted"}, {"state": "the path's end", "is": "a minimum", "energy_eV": -0.28, "lengths_Å": {"W65–F68": 3.59, "F68–Co56": 3.3}, "bonded_neighbours_Å": {"Co56": "W65 2.22, 9 Co at 2.40 to 2.49", "W65": "F69 1.84, F70 1.85, F71 1.91, F67 1.92, Co56 2.22, Co57 2.87, Co53 2.89", "F68": "Co50 2.01, Co55 2.06, Co51 2.07"}, "bader_charges_e": {"Co56": -0.36, "W65": 2.3, "F68": -0.71}, "moments_muB": {"cell": 115.16, "Co56": 1.06, "W65": -0.27, "F68": 0.11}, "work_function_eV": 5.41, "dipole_e_Å": -0.12, "other_bonds_since_the_reactants": "Co50–F68 and Co51–F68 formed, and Co60–F70 parted"}]}, "structures": {"about": "Positions in Å of the reacting groups and the atoms that hold them, with the vacuum along +z. The slab is periodic in its plane, so two bonded atoms may be printed a cell apart. The minima and saddles are r²SCAN+rVV10's.", "the path's start": "Co50 -0.01 2.82 11.95; Co51 -1.23 4.96 12.08; Co55 1.23 4.96 12.10; Co56 0.00 7.13 11.92; W65 0.05 7.45 14.14; F68 0.03 5.26 13.80", "the saddle": "Co50 -0.01 2.82 11.95; Co51 -1.23 4.95 12.08; Co55 1.23 4.95 12.11; Co56 0.00 7.14 11.95; W65 0.03 7.56 14.15; F68 0.01 5.06 13.71", "the path's end": "Co50 0.00 2.83 12.05; Co51 -1.23 4.98 12.05; Co55 1.23 4.98 12.09; Co56 0.01 7.13 12.01; W65 0.03 7.74 14.14; F68 -0.01 4.20 13.53"}, "run_times": ["search for the lowest product with the learned potential PET-MAD and D3(BJ), 2 runs (71 atoms): 324 to 366 s each on 16 vCPUs (AMD EPYC).", "first guesses at the step's saddles with the learned potential PET-MAD and D3(BJ), 2 runs (71 atoms): 397 to 421 s each on 16 vCPUs (AMD EPYC).", "relaxations with a learned potential, and not DFT, 2 runs (71 atoms): 21 to 53 s each on one shared H100.", "checks of the proposed structures with the learned potential PET-MAD and D3(BJ), 3 runs (71 atoms): 18 to 147 s each on 8 vCPUs (AMD EPYC).", "r²SCAN+rVV10 relaxation in our DFT code, with the learned potential PET-OMat choosing the steps (64 atoms): 610 s on 16 vCPUs (AMD EPYC).", "r²SCAN+rVV10 single point in our DFT code, with a search for lower electronic states, 14 runs (64 to 71 atoms): 465 to 1,255 s each on 16 vCPUs (AMD EPYC, AMD EPYC 9755, Intel Xeon).", "r²SCAN+rVV10 relaxation of a molecule in our DFT code, with the learned potential PET-MAD choosing the steps (7 atoms): 19 s on 8 vCPUs (AMD EPYC).", "r²SCAN+rVV10 single point of a molecule in our DFT code, with a search for lower electronic states (7 atoms): 31 s on 8 vCPUs (AMD EPYC).", "r²SCAN+rVV10 relaxation in our DFT code, with the learned potential PET-MAD choosing the steps, 10 runs (71 atoms): 543 to 3,411 s each on 16 vCPUs (AMD EPYC, Intel Xeon).", "search for the step's paths with the learned potential PET-MAD and D3(BJ) (71 atoms): 1,743 s on 16 vCPUs (Intel Xeon).", "searches for saddles and their ends with a learned potential, and not DFT, 3 runs (71 atoms): 13 to 146 s each on one shared H100.", "turning groups about their bonds, with no energies: 2 s on 4 vCPUs (AMD EPYC).", "r²SCAN+rVV10 search for saddles and their ends in our DFT code, with the learned potential PET-MAD choosing the steps (71 atoms): 19,315 s on 16 vCPUs (Intel Xeon).", "rev-vdW-DF2 single point in our DFT code, with a search for lower electronic states, 2 runs (71 atoms): 250 to 852 s each on 16 vCPUs (Intel Xeon).", "RPBE single point in our DFT code, with a search for lower electronic states, 2 runs (71 atoms): 199 to 377 s each on 16 vCPUs (Intel Xeon).", "rev-vdW-DF2 single points on 2 structures in our DFT code, with a search for lower electronic states (71 atoms): 487 s on 16 vCPUs (Intel Xeon).", "RPBE single points on 2 structures in our DFT code, with a search for lower electronic states (71 atoms): 448 s on 16 vCPUs (Intel Xeon).", "r²SCAN+rVV10 force constants by finite differences in our DFT code, 3 runs (71 atoms): 3,642 to 8,797 s each on 16 vCPUs (Intel Xeon)."]}